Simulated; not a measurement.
{"material": "amorphous Ta₈₂Nb₁₈ oxide", "family": "optical oxide films and glasses", "design": {"base": "Ta", "second": "Nb", "second_percent": 18, "third": null, "third_percent": 0, "fourth": null, "fourth_percent": 0}, "nominal_atomic_percent": {"Nb": 5.14, "O": 71.43, "Ta": 23.43}, "method": "One cell of this glass, which learned potentials quenched from the melt and DFT then relaxed. One cell's values scatter about the glass's. Springs kept the hot anions from pairing. So fast a quench leaves more disorder than a real glass has, and the composition may really crystallise or unmix. VASP then calculated the cells in r²SCAN+rVV10 at one k-point, without spin. A cell counts as relaxed if no force is over 0.15 eV/Å. A learned potential proposes how the ions follow a strain or a field, and directions in which it slides are pinned. That can leave one cell's modulus a fifth too high. The moduli are Voigt's averages, an upper bound. Neighbours are counted within 1.32 times the cation's usual distance to its three nearest anions, and their means are over the cations. The mean bond length averages each kind of bond's median. The formation energy is from the elements' crystals and molecules, whose runs had their own cutoff and k-meshes, with no correction. The electrons' responses are plain r²SCAN's. The spectrum is of independent electrons on a finer mesh, with the empty bands raised by HSE06's shift. Tauc's line is fitted where α is 30,000 to 200,000 per cm, and no gap is given where it ends well below the cells' lowest transitions. The index is at 633 nm, from ε∞ in a finite field, with that spectrum's dispersion.", "check_against_measurements": {"summary": "Against measurements on dense films and bulk glasses of oxides and oxynitrides, this method's mean error, and its root-mean-square error in a change, were: density 1% low and 5% (45 cases); Young's modulus 18% low and 21% (29 cases); index 1% high and 3% (34 cases); dielectric constant κ 3% low and 37% (76 cases); Tauc gap 13% low and 23% (31 cases, and 1 with no value). Over amorphous materials of all sorts, they were 1% high and 2% for 50 bond lengths, and 1% high and 13% for 53 coordination numbers. No formation energy or thermal conductivity was compared.", "properties": {"density": {"bar": "met", "least_change_taken_as_resolved": "12%"}, "Young's modulus": {"bar": "missed, with an error in a change of 21% (23% among films), against a bar of 11% and 64% for predicting no change", "least_change_taken_as_resolved": "26%"}, "refractive index": {"bar": "missed, with an error in a change of 4.1% among films, against a bar of 3.5% and 19% for predicting no change", "least_change_taken_as_resolved": "7%"}, "dielectric constant κ": {"bar": "missed, with an error in a change of 37% (45% among films), against a bar of 15% and 90% for predicting no change", "least_change_taken_as_resolved": "57%"}, "Tauc gap": {"bar": "missed, with an error in a change of 23%, against a bar of 9% and 39% for predicting no change", "least_change_taken_as_resolved": "26%"}, "mean bond length": {"bar": "missed, with an error in a change of 2.7% among films, against a bar of 2% and 22% for predicting no change", "least_change_taken_as_resolved": "4%"}, "mean coordination number": {"bar": "missed, with an error in a change of 13% (15% among films), against a bar of 10% and 69% for predicting no change", "least_change_taken_as_resolved": "17%"}}}, "atoms_in_the_cell": {"Nb": 5, "O": 70, "Ta": 23}, "density_g_per_cm3": 6.417, "youngs_modulus_gpa": 89.015, "mean_coordination": 5.536, "mean_bond_length_angstrom": 1.957, "formation_energy_ev_per_atom": -2.986, "bulk_modulus_gpa": 69.162, "shear_modulus_gpa": 34.623, "failures": [], "structure_from_the_learned_potential": {"cubic_cell_side_angstrom": 11.421, "positions_angstrom": {"Nb": [[9.5, 10.407, 0.171], [5.685, 7.941, 8.561], [2.011, 8.186, 7.408], [6.785, 8.397, 5.051], [11.166, 5.759, 7.831]], "O": [[10.641, 2.833, 5.226], [10.039, 10.031, 1.904], [7.963, 1.937, 4.676], [7.473, 1.126, 10.077], [6.093, 7.683, 6.569], [3.654, 4.957, 4.71], [9.31, 1.53, 7.171], [7.832, 9.697, 0.265], [0.85, 0.629, 7.842], [9.82, 7.028, 8.383], [9.81, 0.059, 9.636], [10.785, 4.789, 9.389], [6.461, 4.79, 2.469], [5.524, 2.29, 2.961], [1.702, 9.503, 0.511], [1.016, 5.063, 4.847], [6.576, 7.515, 1.352], [6.319, 0.224, 1.045], [5.212, 10.733, 3.091], [8.581, 8.394, 5.961], [1.93, 2.365, 5.831], [5.124, 1.45, 5.425], [6.053, 10.165, 5.501], [6.363, 3.94, 5.309], [1.024, 0.213, 10.655], [2.571, 7.33, 5.568], [6.426, 3.523, 8.366], [4.024, 3.633, 6.982], [10.987, 3.732, 2.797], [8.168, 5.301, 10.224], [9.268, 10.832, 4.839], [5.257, 5.562, 11.159], [2.918, 0.249, 4.517], [9.084, 6.018, 1.269], [5.104, 7.794, 4.167], [5.195, 8.107, 10.336], [10.572, 6.425, 3.857], [7.287, 9.367, 3.166], [10.795, 9.344, 10.655], [11.384, 8.922, 4.358], [9.201, 0.886, 0.605], [10.199, 5.076, 6.411], [8.052, 10.415, 7.79], [10.619, 9.675, 7.891], [10.15, 1.108, 3.217], [5.376, 9.921, 8.201], [5.803, 6.033, 8.7], [0.354, 7.287, 6.534], [8.625, 4.5, 3.854], [1.605, 9.431, 9.182], [7.547, 8.231, 8.842], [1.959, 7.249, 3.17], [1.86, 9.846, 6.524], [8.14, 2.604, 1.995], [11.282, 6.729, 11.287], [6.504, 1.142, 7.522], [4.11, 6.263, 2.138], [4.61, 8.967, 1.299], [10.107, 3.639, 0.268], [2.709, 7.193, 11.227], [0.152, 0.247, 5.176], [3.547, 0.318, 7.155], [3.684, 7.841, 7.954], [1.498, 4.864, 7.454], [0.977, 10.887, 2.698], [3.293, 0.718, 1.749], [1.085, 7.126, 8.919], [7.679, 6.966, 4.024], [6.386, 3.178, 11.219], [0.548, 1.553, 1.238]], "Ta": [[9.606, 1.282, 5.266], [7.566, 6.275, 2.336], [6.427, 4.702, 9.899], [5.314, 11.184, 6.877], [1.848, 0.364, 6.138], [4.333, 0.814, 3.409], [10.391, 2.32, 1.75], [6.306, 9.703, 1.687], [9.923, 5.34, 11.039], [1.702, 11.341, 1.06], [7.045, 3.284, 3.566], [3.653, 6.67, 3.927], [10.41, 4.588, 4.464], [0.264, 10.84, 9.101], [7.284, 1.675, 0.464], [9.053, 8.62, 7.716], [10.758, 10.521, 3.671], [0.705, 7.193, 4.586], [4.486, 7.166, 0.48], [1.105, 8.056, 10.686], [8.33, 0.625, 8.474], [5.671, 2.9, 6.667], [2.365, 4.139, 5.982]]}}, "structure_relaxed_by_dft": {"cubic_cell_side_angstrom": 11.414, "positions_angstrom": {"Nb": [[9.482, 10.392, 0.145], [5.669, 7.936, 8.559], [1.997, 8.177, 7.413], [6.78, 8.393, 5.046], [11.15, 5.759, 7.838]], "O": [[10.653, 2.84, 5.205], [10.015, 10.022, 1.893], [7.986, 1.961, 4.704], [7.469, 1.104, 10.1], [6.091, 7.673, 6.56], [3.648, 4.933, 4.682], [9.335, 1.556, 7.201], [7.827, 9.652, 0.244], [0.868, 0.644, 7.842], [9.815, 7.031, 8.388], [9.811, 0.06, 9.632], [10.778, 4.761, 9.373], [6.438, 4.776, 2.471], [5.572, 2.251, 2.923], [1.667, 9.485, 0.536], [1.006, 5.065, 4.809], [6.563, 7.497, 1.374], [6.322, 0.192, 1.047], [5.203, 10.695, 3.089], [8.583, 8.398, 5.953], [1.922, 2.368, 5.817], [5.138, 1.456, 5.407], [6.044, 10.157, 5.5], [6.345, 3.959, 5.302], [1.001, 0.188, 10.668], [2.567, 7.297, 5.577], [6.433, 3.51, 8.359], [4.013, 3.639, 6.979], [10.964, 3.743, 2.778], [8.167, 5.3, 10.201], [9.243, 10.829, 4.849], [5.277, 5.564, 11.159], [2.927, 0.242, 4.514], [9.078, 6.004, 1.257], [5.098, 7.793, 4.157], [5.207, 8.107, 10.34], [10.544, 6.443, 3.851], [7.304, 9.37, 3.159], [10.768, 9.318, 10.636], [11.391, 8.944, 4.347], [9.188, 0.88, 0.613], [10.189, 5.084, 6.394], [8.07, 10.431, 7.771], [10.631, 9.664, 7.891], [10.151, 1.103, 3.224], [5.376, 9.926, 8.197], [5.797, 6.028, 8.693], [0.345, 7.298, 6.521], [8.608, 4.533, 3.824], [1.611, 9.418, 9.192], [7.536, 8.236, 8.83], [1.961, 7.282, 3.168], [1.873, 9.839, 6.524], [8.168, 2.606, 2.013], [11.282, 6.708, 11.275], [6.515, 1.15, 7.511], [4.098, 6.243, 2.137], [4.584, 8.95, 1.316], [10.081, 3.612, 0.246], [2.715, 7.186, 11.202], [0.136, 0.255, 5.205], [3.548, 0.348, 7.153], [3.681, 7.835, 7.956], [1.491, 4.883, 7.422], [0.973, 10.911, 2.728], [3.306, 0.715, 1.746], [1.074, 7.113, 8.904], [7.675, 6.97, 4.026], [6.404, 3.172, 11.216], [0.544, 1.549, 1.238]], "Ta": [[9.632, 1.281, 5.3], [7.569, 6.243, 2.351], [6.425, 4.698, 9.894], [5.316, 11.187, 6.873], [1.857, 0.365, 6.127], [4.352, 0.803, 3.401], [10.366, 2.319, 1.742], [6.307, 9.671, 1.679], [9.919, 5.332, 11.03], [1.698, 11.338, 1.086], [7.057, 3.285, 3.584], [3.641, 6.669, 3.924], [10.417, 4.601, 4.454], [0.268, 10.842, 9.095], [7.278, 1.668, 0.497], [9.044, 8.629, 7.71], [10.71, 10.527, 3.652], [0.693, 7.208, 4.578], [4.486, 7.16, 0.492], [1.107, 8.06, 10.69], [8.318, 0.649, 8.483], [5.665, 2.907, 6.663], [2.369, 4.145, 5.964]]}}, "run_times": ["melt and quench on the learned potential PET-MAD-S 1.6 (with VASP's single points, to correct its pressure), 6 runs (98 atoms): 8,027 to 9,165 s each on 4 vCPUs (AMD EPYC).", "r²SCAN+rVV10 relaxation in VASP, 6 runs (98 atoms): 529 to 2,122 s each on 16 vCPUs (AMD EPYC, Intel Xeon).", "r²SCAN response to a field in VASP, 4 runs (98 atoms): 1,409 to 6,591 s each on 16 vCPUs (AMD EPYC, Intel Xeon).", "r²SCAN+rVV10 force constants in VASP, 4 runs (98 atoms): 693 to 2,460 s each on 16 vCPUs (AMD EPYC, Intel Xeon).", "r²SCAN+rVV10 elastic constants in VASP, 6 runs (98 atoms): 886 to 1,579 s each on 16 vCPUs (AMD EPYC).", "HSE06 levels in VASP, 4 runs (98 atoms): 266 to 953 s each on 16 vCPUs (AMD EPYC, Intel Xeon).", "r²SCAN optical spectrum in VASP, 4 runs (98 atoms): 605 to 1,630 s each on 16 vCPUs (AMD EPYC, Intel Xeon)."]}